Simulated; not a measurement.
{"material": "amorphous Ti₀.₆Be₀.₄O₁.₃₇N₀.₁₅ on GaN", "family": "amorphous insulators on GaN and silicon carbide", "design": {"channel": "GaN", "host": "Ti", "guest": "Be", "share": 0.4, "nitrogen": 0.1}, "what": "one periodic stack of amorphous Ti₀.₆Be₀.₄O₁.₃₇N₀.₁₅ and GaN(0001), with two interfaces", "formula": "Be20Ga120Ti30H18N128O77", "method": "Quenched from the melt with the learned potential PET-MAD, and partly relaxed in r²SCAN with the channel's inner planes held. The barriers use this stack's line-up, HSE06 edges for the channel, and dielectric-dependent PBE0 edges for the vibrating glass. The channel is two mirrored halves, whose backs are capped with hydrogen and face each other across a gap.", "check_against_measurements": {"summary": "Barriers for holes were compared with 18 photoemission values from three groups, mostly of simple oxides on GaN. A change of insulator within one group's values was 0.63 eV off, against 1.03 eV for predicting no change, but among the metal oxides alone it was hardly better than predicting no change. Barriers for electrons failed the same check (1.6 eV off, no better than no change), and oxynitrides, the interface's own dipole and the other properties are unchecked.", "properties": {"barrier for holes": {"bar": "missed, with an error in a change of 0.63 eV, where 0.5 was allowed and predicting no change gives 1.03", "least_change_taken_as_resolved": "0.65 eV"}}, "failed": {"barrier for electrons": "an error in a change of 1.63 eV, against a bar of 0.50 and 1.60 for predicting no change"}}, "known_limit": "Against 12 measured cases on GaN and SiC, ten of this method's conduction edges were within about 0.8 eV, as often high as low. MgO's was about 3 eV too low, and that of an oxide of Al and Ti 1.5 eV too high. So a change in the barrier for electrons between insulators was no better than predicting none.", "caveats": ["By our own rule, a cell is partly crystallised if its cations' strongest Bragg peak is over half a perfect crystal's. Glassy ones have 0.15 to 0.4 of it, and some lie between.", "The hybrid's gaps of these glasses can miss those of real films by about 2 eV either way. Silica's is 9.9 eV against a measured 8.9 (Afanas'ev and Stesmans, 2000), and MgO's barriers on GaN are 2.3 eV for holes and 0.1 for electrons, against a measured 1.2 and 2.8 (Supardan and colleagues, 2019)."], "against_photoemission": "This very pair wasn't compared. In the check's TiO₂ on GaN, the insulator's conduction edge over the channel's valence edge is 0.53 eV above one group's measured value, and the barrier for holes is 0.34 eV above one group's measured value. Nitrogen moves the valence edge, and this design may miss by another amount.", "quench_ps": 13.8, "partly_crystallised": false, "strongest_bragg_peak_of_the_cations": 0.233, "barriers_ev": {"electrons": 0.698, "holes": 0.493}, "r2scan_gap_at_one_k_point_ev": 2.227, "largest_force_left_ev_angstrom": 0.054, "structure_from_learned_potential": {"lattice_angstrom": [[9.567, 5.524, 0.0], [-9.567, 5.524, 0.0], [0.0, 0.0, 46.279]], "sites_fractional": [["Ga", 0.9969, 0.4978, 0.6051], ["Ga", 0.1627, 0.8278, 0.6045], ["Ga", 0.0045, 0.9982, 0.6065], ["Ga", 0.1656, 0.3349, 0.6071], ["Ga", 0.3341, 0.6666, 0.6049], ["Ga", 0.329, 0.1691, 0.6084], ["Ga", 0.5037, 0.5012, 0.6068], ["Ga", 0.6686, 0.8364, 0.6043], ["Ga", 0.4967, 0.9986, 0.6042], ["Ga", 0.6686, 0.331, 0.6063], ["Ga", 0.8331, 0.6696, 0.6066], ["Ga", 0.835, 0.1652, 0.6035], ["N", 0.1665, 0.6625, 0.5914], ["N", 0.3279, 0.002, 0.5933], ["N", 0.1664, 0.1702, 0.5929], ["N", 0.3362, 0.4994, 0.593], ["N", 0.4992, 0.8318, 0.5911], ["N", 0.5001, 0.3309, 0.5937], ["N", 0.6662, 0.6674, 0.5924], ["N", 0.8388, 0.9993, 0.5917], ["N", 0.665, 0.1636, 0.5913], ["N", 0.8323, 0.5023, 0.5927], ["N", 0.9981, 0.8312, 0.591], ["N", 0.0008, 0.3332, 0.5912], ["Ga", 0.1666, 0.6659, 0.5496], ["Ga", 0.3321, 0.0009, 0.5505], ["Ga", 0.1666, 0.1673, 0.5506], ["Ga", 0.3336, 0.4995, 0.5505], ["Ga", 0.4998, 0.8328, 0.5495], ["Ga", 0.4997, 0.3325, 0.5509], ["Ga", 0.6667, 0.6664, 0.5502], ["Ga", 0.8347, 0.9999, 0.5498], ["Ga", 0.6666, 0.1665, 0.5496], ["Ga", 0.8334, 0.5009, 0.5503], ["Ga", 0.9992, 0.8331, 0.5497], ["Ga", 0.0008, 0.3335, 0.5497], ["N", 0.0, 0.5, 0.5363], ["N", 0.1667, 0.8333, 0.5363], ["N", 0.0, 0.0, 0.5363], ["N", 0.1667, 0.3333, 0.5363], ["N", 0.3333, 0.6667, 0.5363], ["N", 0.3333, 0.1667, 0.5363], ["N", 0.5, 0.5, 0.5363], ["N", 0.6667, 0.8333, 0.5363], ["N", 0.5, 0.0, 0.5363], ["N", 0.6667, 0.3333, 0.5363], ["N", 0.8333, 0.6667, 0.5363], ["N", 0.8333, 0.1667, 0.5363], ["Ga", 0.0, 0.5, 0.494], ["Ga", 0.1667, 0.8333, 0.494], ["Ga", 0.0, 0.0, 0.494], ["Ga", 0.1667, 0.3333, 0.494], ["Ga", 0.3333, 0.6667, 0.494], ["Ga", 0.3333, 0.1667, 0.494], ["Ga", 0.5, 0.5, 0.494], ["Ga", 0.6667, 0.8333, 0.494], ["Ga", 0.5, 0.0, 0.494], ["Ga", 0.6667, 0.3333, 0.494], ["Ga", 0.8333, 0.6667, 0.494], ["Ga", 0.8333, 0.1667, 0.494], ["N", 0.1667, 0.6667, 0.4802], ["N", 0.3333, 1.0, 0.4802], ["N", 0.1667, 0.1667, 0.4802], ["N", 0.3333, 0.5, 0.4802], ["N", 0.5, 0.8333, 0.4802], ["N", 0.5, 0.3333, 0.4802], ["N", 0.6667, 0.6667, 0.4802], ["N", 0.8333, 1.0, 0.4802], ["N", 0.6667, 0.1667, 0.4802], ["N", 0.8333, 0.5, 0.4802], ["N", 0.0, 0.8333, 0.4802], ["N", 1.0, 0.3333, 0.4802], ["Ga", 0.1667, 0.6667, 0.4379], ["Ga", 0.3333, 1.0, 0.4379], ["Ga", 0.1667, 0.1667, 0.4379], ["Ga", 0.3333, 0.5, 0.4379], ["Ga", 0.5, 0.8333, 0.4379], ["Ga", 0.5, 0.3333, 0.4379], ["Ga", 0.6667, 0.6667, 0.4379], ["Ga", 0.8333, 1.0, 0.4379], ["Ga", 0.6667, 0.1667, 0.4379], ["Ga", 0.8333, 0.5, 0.4379], ["Ga", 0.0, 0.8333, 0.4379], ["Ga", 1.0, 0.3333, 0.4379], ["N", 0.0, 0.5, 0.4241], ["N", 0.1667, 0.8333, 0.4241], ["N", 0.0, 0.0, 0.4241], ["N", 0.1667, 0.3333, 0.4241], ["N", 0.3333, 0.6667, 0.4241], ["N", 0.3333, 0.1667, 0.4241], ["N", 0.5, 0.5, 0.4241], ["N", 0.6667, 0.8333, 0.4241], ["N", 0.5, 0.0, 0.4241], ["N", 0.6667, 0.3333, 0.4241], ["N", 0.8333, 0.6667, 0.4241], ["N", 0.8333, 0.1667, 0.4241], ["Ga", 0.0, 0.5, 0.3818], ["Ga", 0.1667, 0.8333, 0.3818], ["Ga", 0.0, 0.0, 0.3818], ["Ga", 0.1667, 0.3333, 0.3818], ["Ga", 0.3333, 0.6667, 0.3818], ["Ga", 0.3333, 0.1667, 0.3818], ["Ga", 0.5, 0.5, 0.3818], ["Ga", 0.6667, 0.8333, 0.3818], ["Ga", 0.5, 0.0, 0.3818], ["Ga", 0.6667, 0.3333, 0.3818], ["Ga", 0.8333, 0.6667, 0.3818], ["Ga", 0.8333, 0.1667, 0.3818], ["N", 0.1667, 0.6667, 0.368], ["N", 0.3333, 1.0, 0.368], ["N", 0.1667, 0.1667, 0.368], ["N", 0.3333, 0.5, 0.368], ["N", 0.5, 0.8333, 0.368], ["N", 0.5, 0.3333, 0.368], ["N", 0.6667, 0.6667, 0.368], ["N", 0.8333, 1.0, 0.368], ["N", 0.6667, 0.1667, 0.368], ["N", 0.8333, 0.5, 0.368], ["N", 0.0, 0.8333, 0.368], ["N", 1.0, 0.3333, 0.368], ["H", 0.3333, 1.0, 0.3459], ["H", 0.1667, 0.1667, 0.3459], ["H", 0.3333, 0.5, 0.3459], ["H", 0.5, 0.8333, 0.3459], ["H", 0.6667, 0.6667, 0.3459], ["H", 0.6667, 0.1667, 0.3459], ["H", 0.8333, 0.5, 0.3459], ["H", 0.0, 0.8333, 0.3459], ["H", 1.0, 0.3333, 0.3459], ["Ga", 0.9992, 0.4956, 0.9979], ["Ga", 0.1639, 0.8297, 0.001], ["Ga", 0.0067, 0.0109, 0.9983], ["Ga", 0.1743, 0.3374, 0.9983], ["Ga", 0.3304, 0.6668, 0.002], ["Ga", 0.3345, 0.169, 0.0004], ["Ga", 0.4973, 0.5017, 0.9983], ["Ga", 0.6671, 0.8344, 0.0073], ["Ga", 0.4995, 0.0071, 0.9994], ["Ga", 0.6652, 0.3388, 0.9997], ["Ga", 0.8338, 0.6682, 0.0015], ["Ga", 0.8289, 0.1618, 0.0011], ["N", 0.1629, 0.6622, 0.0148], ["N", 0.3311, 0.9987, 0.0135], ["N", 0.1709, 0.171, 0.0144], ["N", 0.3359, 0.5033, 0.0148], ["N", 0.5007, 0.8394, 0.0132], ["N", 0.4986, 0.3367, 0.0142], ["N", 0.6659, 0.6665, 0.0144], ["N", 0.8361, 0.9992, 0.0148], ["N", 0.6673, 0.1718, 0.0139], ["N", 0.8348, 0.5007, 0.014], ["N", 0.9991, 0.8398, 0.0132], ["N", 0.001, 0.3294, 0.012], ["Ga", 0.1652, 0.6653, 0.0564], ["Ga", 0.333, 0.0002, 0.0559], ["Ga", 0.1676, 0.1676, 0.056], ["Ga", 0.3337, 0.4994, 0.0562], ["Ga", 0.4984, 0.8342, 0.0568], ["Ga", 0.4997, 0.3339, 0.056], ["Ga", 0.6662, 0.6643, 0.057], ["Ga", 0.836, 0.0015, 0.0571], ["Ga", 0.6668, 0.1679, 0.0561], ["Ga", 0.8339, 0.4994, 0.0559], ["Ga", 0.0, 0.835, 0.0557], ["Ga", 0.0013, 0.3339, 0.0552], ["N", 0.0, 0.5, 0.0699], ["N", 0.1667, 0.8333, 0.0699], ["N", 0.0, 0.0, 0.0699], ["N", 0.1667, 0.3333, 0.0699], ["N", 0.3333, 0.6667, 0.0699], ["N", 0.3333, 0.1667, 0.0699], ["N", 0.5, 0.5, 0.0699], ["N", 0.6667, 0.8333, 0.0699], ["N", 0.5, 0.0, 0.0699], ["N", 0.6667, 0.3333, 0.0699], ["N", 0.8333, 0.6667, 0.0699], ["N", 0.8333, 0.1667, 0.0699], ["Ga", 0.0, 0.5, 0.1122], ["Ga", 0.1667, 0.8333, 0.1122], ["Ga", 0.0, 0.0, 0.1122], ["Ga", 0.1667, 0.3333, 0.1122], ["Ga", 0.3333, 0.6667, 0.1122], ["Ga", 0.3333, 0.1667, 0.1122], ["Ga", 0.5, 0.5, 0.1122], ["Ga", 0.6667, 0.8333, 0.1122], ["Ga", 0.5, 0.0, 0.1122], ["Ga", 0.6667, 0.3333, 0.1122], ["Ga", 0.8333, 0.6667, 0.1122], ["Ga", 0.8333, 0.1667, 0.1122], ["N", 0.1667, 0.6667, 0.1261], ["N", 0.3333, 1.0, 0.1261], ["N", 0.1667, 0.1667, 0.1261], ["N", 0.3333, 0.5, 0.1261], ["N", 0.5, 0.8333, 0.1261], ["N", 0.5, 0.3333, 0.1261], ["N", 0.6667, 0.6667, 0.1261], ["N", 0.8333, 1.0, 0.1261], ["N", 0.6667, 0.1667, 0.1261], ["N", 0.8333, 0.5, 0.1261], ["N", 0.0, 0.8333, 0.1261], ["N", 1.0, 0.3333, 0.1261], ["Ga", 0.1667, 0.6667, 0.1684], ["Ga", 0.3333, 1.0, 0.1684], ["Ga", 0.1667, 0.1667, 0.1684], ["Ga", 0.3333, 0.5, 0.1684], ["Ga", 0.5, 0.8333, 0.1684], ["Ga", 0.5, 0.3333, 0.1684], ["Ga", 0.6667, 0.6667, 0.1684], ["Ga", 0.8333, 1.0, 0.1684], ["Ga", 0.6667, 0.1667, 0.1684], ["Ga", 0.8333, 0.5, 0.1684], ["Ga", 0.0, 0.8333, 0.1684], ["Ga", 1.0, 0.3333, 0.1684], ["N", 0.0, 0.5, 0.1822], ["N", 0.1667, 0.8333, 0.1822], ["N", 0.0, 0.0, 0.1822], ["N", 0.1667, 0.3333, 0.1822], ["N", 0.3333, 0.6667, 0.1822], ["N", 0.3333, 0.1667, 0.1822], ["N", 0.5, 0.5, 0.1822], ["N", 0.6667, 0.8333, 0.1822], ["N", 0.5, 0.0, 0.1822], ["N", 0.6667, 0.3333, 0.1822], ["N", 0.8333, 0.6667, 0.1822], ["N", 0.8333, 0.1667, 0.1822], ["Ga", 0.0, 0.5, 0.2245], ["Ga", 0.1667, 0.8333, 0.2245], ["Ga", 0.0, 0.0, 0.2245], ["Ga", 0.1667, 0.3333, 0.2245], ["Ga", 0.3333, 0.6667, 0.2245], ["Ga", 0.3333, 0.1667, 0.2245], ["Ga", 0.5, 0.5, 0.2245], ["Ga", 0.6667, 0.8333, 0.2245], ["Ga", 0.5, 0.0, 0.2245], ["Ga", 0.6667, 0.3333, 0.2245], ["Ga", 0.8333, 0.6667, 0.2245], ["Ga", 0.8333, 0.1667, 0.2245], ["N", 0.1667, 0.6667, 0.2383], ["N", 0.3333, 1.0, 0.2383], ["N", 0.1667, 0.1667, 0.2383], ["N", 0.3333, 0.5, 0.2383], ["N", 0.5, 0.8333, 0.2383], ["N", 0.5, 0.3333, 0.2383], ["N", 0.6667, 0.6667, 0.2383], ["N", 0.8333, 1.0, 0.2383], ["N", 0.6667, 0.1667, 0.2383], ["N", 0.8333, 0.5, 0.2383], ["N", 0.0, 0.8333, 0.2383], ["N", 1.0, 0.3333, 0.2383], ["H", 0.3333, 1.0, 0.2604], ["H", 0.1667, 0.1667, 0.2604], ["H", 0.3333, 0.5, 0.2604], ["H", 0.5, 0.8333, 0.2604], ["H", 0.6667, 0.6667, 0.2604], ["H", 0.6667, 0.1667, 0.2604], ["H", 0.8333, 0.5, 0.2604], ["H", 0.0, 0.8333, 0.2604], ["H", 1.0, 0.3333, 0.2604], ["O", 0.6767, 0.6031, 0.9023], ["O", 0.7346, 0.2382, 0.8372], ["O", 0.2952, 0.4859, 0.8142], ["O", 0.8416, 0.2717, 0.7466], ["Be", 0.7068, 0.292, 0.7526], ["O", 0.322, 0.6625, 0.646], ["Ti", 0.5471, 0.2942, 0.8144], ["N", 0.4678, 0.5036, 0.8614], ["O", 0.3285, 0.6593, 0.9626], ["O", 0.353, 0.1642, 0.7305], ["Be", 0.6707, 0.2994, 0.6759], ["O", 0.006, 0.6929, 0.6989], ["N", 0.3337, 0.9239, 0.8475], ["O", 0.463, 0.9577, 0.6425], ["Be", 0.3059, 0.4676, 0.8474], ["Ti", 0.4716, 0.8363, 0.6662], ["Ti", 0.3535, 0.0812, 0.8672], ["O", 0.068, 0.4297, 0.783], ["Ti", 0.8306, 0.6004, 0.8226], ["O", 0.7378, 0.4377, 0.7415], ["O", 0.9732, 0.4815, 0.9582], ["O", 0.8638, 0.5049, 0.9137], ["Be", 0.4974, 0.2056, 0.7197], ["O", 0.8175, 0.718, 0.7503], ["N", 0.9612, 0.7076, 0.7938], ["Be", 0.8412, 0.3032, 0.6555], ["O", 0.0228, 0.9745, 0.7404], ["Be", 0.2007, 0.2001, 0.9479], ["O", 0.214, 0.4921, 0.9089], ["O", 0.7894, 0.2809, 0.6892], ["O", 0.3658, 0.8082, 0.6981], ["N", 0.5173, 0.5385, 0.9578], ["Be", 0.2062, 0.5872, 0.8844], ["O", 0.9056, 0.1161, 0.7129], ["O", 0.2168, 0.8678, 0.7365], ["O", 0.537, 0.6426, 0.7405], ["O", 0.3677, 0.418, 0.6986], ["Ti", 0.176, 0.7045, 0.7206], ["O", 0.0053, 0.7688, 0.9124], ["O", 0.6877, 0.1978, 0.9217], ["O", 0.1739, 0.3648, 0.6471], ["Be", 0.6662, 0.1018, 0.9476], ["Ti", 0.9495, 0.6458, 0.8844], ["O", 0.3782, 0.2126, 0.8028], ["O", 0.3141, 0.2034, 0.6489], ["Ti", 0.7402, 0.1215, 0.7141], ["O", 0.7881, 0.0965, 0.9629], ["O", 0.8338, 0.1618, 0.6432], ["O", 0.1883, 0.962, 0.6834], ["O", 0.4728, 0.6877, 0.912], ["Be", 0.7353, 0.2028, 0.8065], ["Ti", 0.4768, 0.181, 0.9367], ["Be", 0.8396, 0.207, 0.8545], ["O", 0.5428, 0.2905, 0.6904], ["O", 0.9695, 0.7552, 0.8487], ["O", 0.3172, 0.6278, 0.8596], ["O", 0.1627, 0.3245, 0.8596], ["Ti", 0.1965, 0.0162, 0.7221], ["Ti", 0.8679, 0.6025, 0.7306], ["O", 0.5526, 0.7362, 0.6892], ["O", 0.3065, 0.6379, 0.7389], ["O", 0.8662, 0.8711, 0.6896], ["O", 0.0968, 0.6277, 0.8791], ["Ti", 0.4929, 0.7714, 0.7252], ["Ti", 0.4381, 0.359, 0.6714], ["Be", 0.9533, 0.0004, 0.7098], ["Be", 0.929, 0.127, 0.9467], ["Be", 0.6754, 0.6552, 0.7338], ["O", 0.4591, 0.8895, 0.7949], ["O", 0.1306, 0.1997, 0.8084], ["Be", 0.067, 0.2095, 0.8383], ["O", 0.124, 0.7816, 0.9635], ["O", 0.6717, 0.8635, 0.644], ["O", 0.6395, 0.2306, 0.7861], ["O", 0.3281, 0.1663, 0.9597], ["O", 0.591, 0.1559, 0.7345], ["Be", 0.2175, 0.1185, 0.8121], ["O", 0.6288, 0.3461, 0.9608], ["O", 0.9118, 0.4875, 0.8208], ["N", 0.1432, 0.3365, 0.7388], ["O", 0.7435, 0.0779, 0.7949], ["O", 0.1969, 0.7217, 0.8128], ["Be", 0.8361, 0.0334, 0.8121], ["Ti", 0.9779, 0.6517, 0.9442], ["Ti", 0.0482, 0.5933, 0.7923], ["O", 0.6509, 0.4834, 0.8089], ["O", 0.3865, 0.0716, 0.9054], ["O", 0.5276, 0.3467, 0.9131], ["Ti", 0.3918, 0.8064, 0.832], ["O", 0.9863, 0.4544, 0.6448], ["Ti", 0.5838, 0.0209, 0.7714], ["N", 0.9593, 0.2242, 0.9189], ["O", 0.8187, 0.6424, 0.9613], ["O", 0.905, 0.1279, 0.8398], ["O", 0.0492, 0.9854, 0.6443], ["Ti", 0.6455, 0.5097, 0.9391], ["O", 0.5186, 0.0524, 0.9602], ["O", 0.7691, 0.4957, 0.8608], ["O", 0.1176, 0.1264, 0.6968], ["O", 0.5535, 0.8306, 0.8491], ["O", 0.5009, 0.2548, 0.8547], ["O", 0.1147, 0.5084, 0.6995], ["N", 0.6229, 0.9424, 0.7406], ["Ti", 0.7143, 0.7267, 0.6747], ["Ti", 0.0224, 0.8126, 0.6661], ["Ti", 0.1312, 0.3005, 0.9003], ["O", 0.1069, 0.7601, 0.6415], ["Ti", 0.2068, 0.3645, 0.7876], ["O", 0.5332, 0.5049, 0.6469], ["Be", 0.825, 0.3897, 0.8513], ["O", 0.8925, 0.3358, 0.8755], ["O", 0.2284, 0.3562, 0.9598], ["O", 0.6469, 0.0055, 0.6832], ["Ti", 0.3408, 0.475, 0.7344], ["Ti", 0.5835, 0.4501, 0.8785], ["O", 0.3671, 0.4069, 0.7664], ["O", 0.1948, 0.0497, 0.8463], ["Ti", 0.3583, 0.5507, 0.9404], ["O", 0.8311, 0.7034, 0.6465], ["Be", 0.1674, 0.087, 0.6667], ["Be", 0.738, 0.0185, 0.6567], ["Ti", 0.1417, 0.8606, 0.8282], ["Ti", 0.8688, 0.3298, 0.9165], ["N", 0.0295, 0.591, 0.7482], ["Be", 0.0722, 0.2146, 0.7152], ["O", 0.7074, 0.3224, 0.6441], ["O", 0.1407, 0.9655, 0.7961], ["Ti", 0.5017, 0.6783, 0.8746], ["O", 0.8659, 0.9238, 0.7978], ["O", 0.2146, 0.2143, 0.9138], ["Ti", 0.959, 0.8722, 0.776], ["O", 0.7057, 0.6067, 0.7035], ["Ti", 0.1564, 0.5041, 0.6621], ["Ti", 0.0228, 0.4068, 0.7428], ["O", 0.0318, 0.0858, 0.961]]}, "structure_after_r2scan": {"lattice_angstrom": [[9.567, 5.524, 0.0], [-9.567, 5.524, 0.0], [0.0, 0.0, 46.279]], "sites_fractional": [["Ga", 0.9972, 0.4959, 0.6054], ["Ga", 0.163, 0.8252, 0.6047], ["Ga", 0.0052, 0.9959, 0.6067], ["Ga", 0.166, 0.3332, 0.6072], ["Ga", 0.3346, 0.6646, 0.6049], ["Ga", 0.3293, 0.167, 0.6085], ["Ga", 0.5043, 0.4994, 0.607], ["Ga", 0.6688, 0.8345, 0.6043], ["Ga", 0.4972, 0.997, 0.6048], ["Ga", 0.6695, 0.3292, 0.6066], ["Ga", 0.8336, 0.6676, 0.6065], ["Ga", 0.8355, 0.163, 0.6038], ["N", 0.1668, 0.66, 0.5914], ["N", 0.3284, 0.9998, 0.5935], ["N", 0.1669, 0.1682, 0.593], ["N", 0.3368, 0.4976, 0.593], ["N", 0.4996, 0.8305, 0.5912], ["N", 0.5006, 0.3293, 0.5939], ["N", 0.6666, 0.6655, 0.5924], ["N", 0.8395, 0.9975, 0.5918], ["N", 0.6655, 0.1618, 0.5915], ["N", 0.833, 0.5005, 0.5928], ["N", 0.9988, 0.8293, 0.5911], ["N", 0.001, 0.3314, 0.5913], ["Ga", 0.1666, 0.6655, 0.5497], ["Ga", 0.3323, 0.0007, 0.5506], ["Ga", 0.1666, 0.1671, 0.5507], ["Ga", 0.3338, 0.4993, 0.5506], ["Ga", 0.4998, 0.8328, 0.5496], ["Ga", 0.4998, 0.3324, 0.551], ["Ga", 0.6667, 0.6662, 0.5502], ["Ga", 0.8349, 0.9998, 0.5499], ["Ga", 0.6664, 0.1662, 0.5498], ["Ga", 0.8335, 0.5006, 0.5504], ["Ga", 0.9993, 0.8329, 0.5498], ["Ga", 0.0009, 0.3334, 0.5498], ["N", 0.0, 0.5, 0.5363], ["N", 0.1667, 0.8333, 0.5363], ["N", 0.0, 0.0, 0.5363], ["N", 0.1667, 0.3333, 0.5363], ["N", 0.3333, 0.6667, 0.5363], ["N", 0.3333, 0.1667, 0.5363], ["N", 0.5, 0.5, 0.5363], ["N", 0.6667, 0.8333, 0.5363], ["N", 0.5, 0.0, 0.5363], ["N", 0.6667, 0.3333, 0.5363], ["N", 0.8333, 0.6667, 0.5363], ["N", 0.8333, 0.1667, 0.5363], ["Ga", 0.0, 0.5, 0.494], ["Ga", 0.1667, 0.8333, 0.494], ["Ga", 0.0, 0.0, 0.494], ["Ga", 0.1667, 0.3333, 0.494], ["Ga", 0.3333, 0.6667, 0.494], ["Ga", 0.3333, 0.1667, 0.494], ["Ga", 0.5, 0.5, 0.494], ["Ga", 0.6667, 0.8333, 0.494], ["Ga", 0.5, 0.0, 0.494], ["Ga", 0.6667, 0.3333, 0.494], ["Ga", 0.8333, 0.6667, 0.494], ["Ga", 0.8333, 0.1667, 0.494], ["N", 0.1667, 0.6667, 0.4802], ["N", 0.3333, 1.0, 0.4802], ["N", 0.1667, 0.1667, 0.4802], ["N", 0.3333, 0.5, 0.4802], ["N", 0.5, 0.8333, 0.4802], ["N", 0.5, 0.3333, 0.4802], ["N", 0.6667, 0.6667, 0.4802], ["N", 0.8333, 1.0, 0.4802], ["N", 0.6667, 0.1667, 0.4802], ["N", 0.8333, 0.5, 0.4802], ["N", 0.0, 0.8333, 0.4802], ["N", 1.0, 0.3333, 0.4802], ["Ga", 0.1667, 0.6667, 0.4379], ["Ga", 0.3333, 1.0, 0.4379], ["Ga", 0.1667, 0.1667, 0.4379], ["Ga", 0.3333, 0.5, 0.4379], ["Ga", 0.5, 0.8333, 0.4379], ["Ga", 0.5, 0.3333, 0.4379], ["Ga", 0.6667, 0.6667, 0.4379], ["Ga", 0.8333, 1.0, 0.4379], ["Ga", 0.6667, 0.1667, 0.4379], ["Ga", 0.8333, 0.5, 0.4379], ["Ga", 0.0, 0.8333, 0.4379], ["Ga", 1.0, 0.3333, 0.4379], ["N", 0.0, 0.5, 0.4241], ["N", 0.1667, 0.8333, 0.4241], ["N", 0.0, 0.0, 0.4241], ["N", 0.1667, 0.3333, 0.4241], ["N", 0.3333, 0.6667, 0.4241], ["N", 0.3333, 0.1667, 0.4241], ["N", 0.5, 0.5, 0.4241], ["N", 0.6667, 0.8333, 0.4241], ["N", 0.5, 0.0, 0.4241], ["N", 0.6667, 0.3333, 0.4241], ["N", 0.8333, 0.6667, 0.4241], ["N", 0.8333, 0.1667, 0.4241], ["Ga", 0.0, 0.5, 0.3818], ["Ga", 0.1667, 0.8333, 0.3818], ["Ga", 0.0, 0.0, 0.3818], ["Ga", 0.1667, 0.3333, 0.3818], ["Ga", 0.3333, 0.6667, 0.3818], ["Ga", 0.3333, 0.1667, 0.3818], ["Ga", 0.5, 0.5, 0.3818], ["Ga", 0.6667, 0.8333, 0.3818], ["Ga", 0.5, 0.0, 0.3818], ["Ga", 0.6667, 0.3333, 0.3818], ["Ga", 0.8333, 0.6667, 0.3818], ["Ga", 0.8333, 0.1667, 0.3818], ["N", 0.1667, 0.6667, 0.368], ["N", 0.3333, 1.0, 0.368], ["N", 0.1667, 0.1667, 0.368], ["N", 0.3333, 0.5, 0.368], ["N", 0.5, 0.8333, 0.368], ["N", 0.5, 0.3333, 0.368], ["N", 0.6667, 0.6667, 0.368], ["N", 0.8333, 1.0, 0.368], ["N", 0.6667, 0.1667, 0.368], ["N", 0.8333, 0.5, 0.368], ["N", 0.0, 0.8333, 0.368], ["N", 1.0, 0.3333, 0.368], ["H", 0.3333, 1.0, 0.3459], ["H", 0.1667, 0.1667, 0.3459], ["H", 0.3333, 0.5, 0.3459], ["H", 0.5, 0.8333, 0.3459], ["H", 0.6667, 0.6667, 0.3459], ["H", 0.6667, 0.1667, 0.3459], ["H", 0.8333, 0.5, 0.3459], ["H", 0.0, 0.8333, 0.3459], ["H", 1.0, 0.3333, 0.3459], ["Ga", 0.0009, 0.5009, 0.9995], ["Ga", 0.1639, 0.8331, 0.0009], ["Ga", 0.0059, 0.0128, 0.9984], ["Ga", 0.174, 0.3393, 0.9984], ["Ga", 0.331, 0.6682, 0.0017], ["Ga", 0.3342, 0.1704, 0.0002], ["Ga", 0.4976, 0.5026, 0.998], ["Ga", 0.6672, 0.8362, 0.0066], ["Ga", 0.4988, 0.008, 0.9995], ["Ga", 0.6649, 0.3396, 0.9995], ["Ga", 0.8335, 0.6691, 0.0012], ["Ga", 0.8278, 0.1637, 0.0009], ["N", 0.1657, 0.6675, 0.015], ["N", 0.3314, 0.0012, 0.0137], ["N", 0.1708, 0.1725, 0.0144], ["N", 0.336, 0.5048, 0.0148], ["N", 0.5009, 0.8407, 0.0133], ["N", 0.4984, 0.3379, 0.014], ["N", 0.6661, 0.6684, 0.0141], ["N", 0.8355, 0.0014, 0.0148], ["N", 0.6664, 0.1727, 0.014], ["N", 0.8335, 0.5019, 0.0143], ["N", 0.998, 0.841, 0.0133], ["N", 0.0004, 0.3312, 0.0122], ["Ga", 0.1659, 0.6663, 0.0564], ["Ga", 0.3328, 0.0004, 0.0559], ["Ga", 0.1676, 0.1679, 0.0559], ["Ga", 0.3337, 0.4995, 0.056], ["Ga", 0.4985, 0.8344, 0.0565], ["Ga", 0.4996, 0.334, 0.0557], ["Ga", 0.6661, 0.6647, 0.0566], ["Ga", 0.8358, 0.0015, 0.0569], ["Ga", 0.6667, 0.1682, 0.0559], ["Ga", 0.8333, 0.4994, 0.056], ["Ga", 0.9997, 0.835, 0.0556], ["Ga", 0.0012, 0.3337, 0.0551], ["N", 0.0, 0.5, 0.0699], ["N", 0.1667, 0.8333, 0.0699], ["N", 0.0, 0.0, 0.0699], ["N", 0.1667, 0.3333, 0.0699], ["N", 0.3333, 0.6667, 0.0699], ["N", 0.3333, 0.1667, 0.0699], ["N", 0.5, 0.5, 0.0699], ["N", 0.6667, 0.8333, 0.0699], ["N", 0.5, 0.0, 0.0699], ["N", 0.6667, 0.3333, 0.0699], ["N", 0.8333, 0.6667, 0.0699], ["N", 0.8333, 0.1667, 0.0699], ["Ga", 0.0, 0.5, 0.1122], ["Ga", 0.1667, 0.8333, 0.1122], ["Ga", 0.0, 0.0, 0.1122], ["Ga", 0.1667, 0.3333, 0.1122], ["Ga", 0.3333, 0.6667, 0.1122], ["Ga", 0.3333, 0.1667, 0.1122], ["Ga", 0.5, 0.5, 0.1122], ["Ga", 0.6667, 0.8333, 0.1122], ["Ga", 0.5, 0.0, 0.1122], ["Ga", 0.6667, 0.3333, 0.1122], ["Ga", 0.8333, 0.6667, 0.1122], ["Ga", 0.8333, 0.1667, 0.1122], ["N", 0.1667, 0.6667, 0.1261], ["N", 0.3333, 1.0, 0.1261], ["N", 0.1667, 0.1667, 0.1261], ["N", 0.3333, 0.5, 0.1261], ["N", 0.5, 0.8333, 0.1261], ["N", 0.5, 0.3333, 0.1261], ["N", 0.6667, 0.6667, 0.1261], ["N", 0.8333, 1.0, 0.1261], ["N", 0.6667, 0.1667, 0.1261], ["N", 0.8333, 0.5, 0.1261], ["N", 0.0, 0.8333, 0.1261], ["N", 1.0, 0.3333, 0.1261], ["Ga", 0.1667, 0.6667, 0.1684], ["Ga", 0.3333, 1.0, 0.1684], ["Ga", 0.1667, 0.1667, 0.1684], ["Ga", 0.3333, 0.5, 0.1684], ["Ga", 0.5, 0.8333, 0.1684], ["Ga", 0.5, 0.3333, 0.1684], ["Ga", 0.6667, 0.6667, 0.1684], ["Ga", 0.8333, 1.0, 0.1684], ["Ga", 0.6667, 0.1667, 0.1684], ["Ga", 0.8333, 0.5, 0.1684], ["Ga", 0.0, 0.8333, 0.1684], ["Ga", 1.0, 0.3333, 0.1684], ["N", 0.0, 0.5, 0.1822], ["N", 0.1667, 0.8333, 0.1822], ["N", 0.0, 0.0, 0.1822], ["N", 0.1667, 0.3333, 0.1822], ["N", 0.3333, 0.6667, 0.1822], ["N", 0.3333, 0.1667, 0.1822], ["N", 0.5, 0.5, 0.1822], ["N", 0.6667, 0.8333, 0.1822], ["N", 0.5, 0.0, 0.1822], ["N", 0.6667, 0.3333, 0.1822], ["N", 0.8333, 0.6667, 0.1822], ["N", 0.8333, 0.1667, 0.1822], ["Ga", 0.0, 0.5, 0.2245], ["Ga", 0.1667, 0.8333, 0.2245], ["Ga", 0.0, 0.0, 0.2245], ["Ga", 0.1667, 0.3333, 0.2245], ["Ga", 0.3333, 0.6667, 0.2245], ["Ga", 0.3333, 0.1667, 0.2245], ["Ga", 0.5, 0.5, 0.2245], ["Ga", 0.6667, 0.8333, 0.2245], ["Ga", 0.5, 0.0, 0.2245], ["Ga", 0.6667, 0.3333, 0.2245], ["Ga", 0.8333, 0.6667, 0.2245], ["Ga", 0.8333, 0.1667, 0.2245], ["N", 0.1667, 0.6667, 0.2383], ["N", 0.3333, 1.0, 0.2383], ["N", 0.1667, 0.1667, 0.2383], ["N", 0.3333, 0.5, 0.2383], ["N", 0.5, 0.8333, 0.2383], ["N", 0.5, 0.3333, 0.2383], ["N", 0.6667, 0.6667, 0.2383], ["N", 0.8333, 1.0, 0.2383], ["N", 0.6667, 0.1667, 0.2383], ["N", 0.8333, 0.5, 0.2383], ["N", 0.0, 0.8333, 0.2383], ["N", 1.0, 0.3333, 0.2383], ["H", 0.3333, 1.0, 0.2604], ["H", 0.1667, 0.1667, 0.2604], ["H", 0.3333, 0.5, 0.2604], ["H", 0.5, 0.8333, 0.2604], ["H", 0.6667, 0.6667, 0.2604], ["H", 0.6667, 0.1667, 0.2604], ["H", 0.8333, 0.5, 0.2604], ["H", 0.0, 0.8333, 0.2604], ["H", 1.0, 0.3333, 0.2604], ["O", 0.6801, 0.5916, 0.9017], ["O", 0.7159, 0.2241, 0.8351], ["O", 0.2901, 0.4804, 0.8145], ["O", 0.8371, 0.2606, 0.7467], ["Be", 0.7019, 0.2812, 0.7517], ["O", 0.3226, 0.6591, 0.6459], ["Ti", 0.5419, 0.2792, 0.8146], ["N", 0.4584, 0.4944, 0.8623], ["O", 0.336, 0.6615, 0.9626], ["O", 0.3515, 0.1556, 0.7309], ["Be", 0.6706, 0.2953, 0.6762], ["O", 0.0066, 0.6867, 0.6986], ["N", 0.3282, 0.9144, 0.8469], ["O", 0.4653, 0.9552, 0.643], ["Be", 0.2966, 0.4583, 0.8476], ["Ti", 0.4709, 0.8303, 0.6663], ["Ti", 0.3436, 0.0699, 0.8665], ["O", 0.0623, 0.4192, 0.783], ["Ti", 0.8225, 0.5898, 0.8222], ["O", 0.7342, 0.4272, 0.7407], ["O", 0.9931, 0.5053, 0.9605], ["O", 0.8576, 0.4916, 0.9155], ["Be", 0.4943, 0.1966, 0.719], ["O", 0.8163, 0.7065, 0.7496], ["N", 0.9581, 0.7003, 0.7946], ["Be", 0.84, 0.2982, 0.6557], ["O", 0.0207, 0.9659, 0.7402], ["Be", 0.1963, 0.2014, 0.9482], ["O", 0.2153, 0.4893, 0.909], ["O", 0.7883, 0.2752, 0.6893], ["O", 0.366, 0.8, 0.6984], ["N", 0.5195, 0.5358, 0.9574], ["Be", 0.1999, 0.5787, 0.8844], ["O", 0.9047, 0.108, 0.7133], ["O", 0.2152, 0.8601, 0.7365], ["O", 0.5372, 0.6326, 0.7404], ["O", 0.3661, 0.4085, 0.6987], ["Ti", 0.174, 0.696, 0.7208], ["O", 0.9997, 0.7601, 0.9113], ["O", 0.6714, 0.1822, 0.9197], ["O", 0.1753, 0.3626, 0.6471], ["Be", 0.6583, 0.0974, 0.9471], ["Ti", 0.9384, 0.6302, 0.8846], ["O", 0.3712, 0.1966, 0.804], ["O", 0.3138, 0.1979, 0.6491], ["Ti", 0.7386, 0.113, 0.714], ["O", 0.782, 0.0969, 0.9629], ["O", 0.8327, 0.1569, 0.6435], ["O", 0.1887, 0.9557, 0.6833], ["O", 0.4773, 0.6847, 0.9117], ["Be", 0.7261, 0.1913, 0.8043], ["Ti", 0.4674, 0.173, 0.9359], ["Be", 0.822, 0.1904, 0.8515], ["O", 0.5403, 0.283, 0.6902], ["O", 0.9606, 0.7402, 0.8488], ["O", 0.3103, 0.6209, 0.8599], ["O", 0.1523, 0.3175, 0.8592], ["Ti", 0.1947, 0.008, 0.722], ["Ti", 0.865, 0.5913, 0.7294], ["O", 0.5516, 0.7279, 0.6887], ["O", 0.3053, 0.6268, 0.7392], ["O", 0.8644, 0.8618, 0.6897], ["O", 0.0831, 0.6078, 0.8795], ["Ti", 0.4914, 0.76, 0.7251], ["Ti", 0.4385, 0.354, 0.6712], ["Be", 0.9515, 0.992, 0.7095], ["Be", 0.9235, 0.1284, 0.947], ["Be", 0.6743, 0.6438, 0.7331], ["O", 0.4476, 0.8799, 0.7931], ["O", 0.1268, 0.1922, 0.8086], ["Be", 0.0579, 0.2014, 0.8377], ["O", 0.1245, 0.7995, 0.9631], ["O", 0.6721, 0.8587, 0.6439], ["O", 0.633, 0.2216, 0.7843], ["O", 0.3242, 0.1661, 0.9597], ["O", 0.5874, 0.1453, 0.7333], ["Be", 0.2091, 0.1067, 0.8124], ["O", 0.6306, 0.3413, 0.9605], ["O", 0.9009, 0.4737, 0.8196], ["N", 0.141, 0.3288, 0.7385], ["O", 0.7335, 0.0651, 0.794], ["O", 0.1878, 0.707, 0.8136], ["Be", 0.8267, 0.0208, 0.8106], ["Ti", 0.9848, 0.6568, 0.9448], ["Ti", 0.0418, 0.5823, 0.7919], ["O", 0.6417, 0.4695, 0.8099], ["O", 0.3717, 0.0634, 0.9055], ["O", 0.521, 0.3393, 0.9134], ["Ti", 0.384, 0.7971, 0.8304], ["O", 0.9855, 0.4497, 0.6449], ["Ti", 0.5747, 0.0105, 0.7701], ["N", 0.9544, 0.2294, 0.9196], ["O", 0.8192, 0.6396, 0.9613], ["O", 0.8951, 0.1168, 0.8383], ["O", 0.0489, 0.9802, 0.6445], ["Ti", 0.6475, 0.5037, 0.9388], ["O", 0.5123, 0.0486, 0.9603], ["O", 0.7619, 0.4818, 0.8605], ["O", 0.116, 0.1185, 0.6968], ["O", 0.546, 0.8205, 0.8472], ["O", 0.4935, 0.245, 0.8553], ["O", 0.1134, 0.5023, 0.6994], ["N", 0.6201, 0.9324, 0.7403], ["Ti", 0.7121, 0.718, 0.6742], ["Ti", 0.0221, 0.807, 0.666], ["Ti", 0.125, 0.2982, 0.9001], ["O", 0.1087, 0.756, 0.6416], ["Ti", 0.2034, 0.3583, 0.7878], ["O", 0.5339, 0.5029, 0.6472], ["Be", 0.8138, 0.3775, 0.8486], ["O", 0.8795, 0.319, 0.8721], ["O", 0.2299, 0.3579, 0.9602], ["O", 0.6473, 0.997, 0.6833], ["Ti", 0.3395, 0.4651, 0.7347], ["Ti", 0.5755, 0.4388, 0.8782], ["O", 0.3634, 0.398, 0.7673], ["O", 0.1836, 0.0354, 0.8464], ["Ti", 0.3618, 0.5505, 0.9401], ["O", 0.8324, 0.6977, 0.6464], ["Be", 0.1673, 0.0802, 0.6668], ["Be", 0.7375, 0.0124, 0.6566], ["Ti", 0.1296, 0.8461, 0.8271], ["Ti", 0.8494, 0.3149, 0.9115], ["N", 0.0271, 0.5828, 0.7481], ["Be", 0.0702, 0.206, 0.7149], ["O", 0.708, 0.3206, 0.6444], ["O", 0.1338, 0.9567, 0.7958], ["Ti", 0.4932, 0.6722, 0.8738], ["O", 0.8577, 0.9106, 0.7972], ["O", 0.2046, 0.2104, 0.9141], ["Ti", 0.954, 0.8623, 0.7754], ["O", 0.7027, 0.5968, 0.7027], ["Ti", 0.1559, 0.5011, 0.662], ["Ti", 0.0183, 0.3962, 0.7428], ["O", 0.0278, 0.0897, 0.9615]]}, "definitions": "The barrier for holes is the channel's valence edge less the insulator's, and that for electrons is the insulator's conduction edge less the channel's. By our own rule, the glass's valence edge passes over one filled level for every 20 anions, which in oxides usually puts it 0.2 to 0.7 eV under the highest, and with nitrogen can put it further. Its conduction edge passes over up to as many empty levels that are spread over fewer than ten atoms.", "run_times": ["r²SCAN and HSE06 on the channel's crystal (4 atoms): 11 s on 16 vCPUs (Intel Xeon).", "melt, quench and vibrations of the glass with PET-MAD, 6 runs (114 atoms): 1,135 to 1,305 s each on 4 vCPUs (Intel Xeon).", "r²SCAN relaxation of the glass in the DFT code, 6 runs (114 atoms): 187 to 464 s each on 16 vCPUs (AMD EPYC).", "levels of the glass in the DFT code, once with HSE06 and twice with dielectric-dependent PBE0, 6 runs (114 atoms): 283 to 493 s each on 16 vCPUs (AMD EPYC, Intel Xeon).", "melt and quench of the insulator on the channel with PET-MAD, 10 runs (303 atoms): 964 to 3,722 s each on 16 vCPUs (AMD EPYC, Intel Xeon).", "r²SCAN relaxation of the stack in the DFT code, 10 runs (393 atoms): 334 to 691 s each on 16 vCPUs (AMD EPYC, Intel Xeon)."]}